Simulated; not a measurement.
{"formula": "RhPtCu6", "space_group": "P4/mmm", "property": "orbital make-up of the electronic states", "method": {"name": "r²SCAN, with Löwdin's projections of the states", "program": "our DFT code", "known_error": "In our tests on 61 crystals, our DFT code and VASP agreed within 0.05 eV on a centre and 1 point on a share nine times in ten, but another choice of orbitals often changes a share by 10 to 60% of itself, and typically moves a centre by 0.1 eV, or by 0.3 for an early metal's d and 0.7 for a metal's p."}, "notes": ["Our DFT code projects the states on free atoms' orbitals, made orthogonal by Löwdin's method, and our own script averages over energy, so counts and shares are approximate.", "A shell's centre is the mean energy of the middle 80% of its filled states, over all its element's atoms, and its marks are the means around their 10% and 90% points. Its count includes its share of the bonds, so a formally empty shell has one too.", "Energies are from the Fermi level, and states are counted down to −12 eV. A shell may have gaps between its marks, so its centre is a mean and needn't be a level. Weight in a distant band can pull a mark far out, and the centre too.", "Densities of states are of both spins, and are converged to about 5%, except beside narrow peaks and in dips. Those at the Fermi level are averaged over about 0.1 eV, so beside a steep edge they take in its tail.", "The rest of the states lies in shells that aren't named, such as most elements' outer s, or in no orbital, as between the atoms. Most metals' empty p shells aren't projected on, so their neighbours' counts and shares take in part of that weight.", "These states are calculated without spin–orbit coupling, which would split Pt 5d."], "structure": {"cell": {"a": 3.669, "c": 7.318}, "sites": [["Rh", "1a", 0, 0, 0], ["Pt", "1b", 0, 0, 0.5], ["Cu", "1c", 0.5, 0.5, 0], ["Cu", "1d", 0.5, 0.5, 0.5], ["Cu", "4i", 0, 0.5, 0.2477]], "relaxed_in": "r²SCAN", "starting_structure": "a calculated one from the Alexandria database"}, "values": {"filled_shells": {"Rh 4d": {"electrons_per_atom": 8.6, "centre_eV": -2.13, "lower_mark_eV": -4.6, "upper_mark_eV": -0.4}, "Pt 5d": {"electrons_per_atom": 9.3, "centre_eV": -3.2, "lower_mark_eV": -5.3, "upper_mark_eV": -0.9}, "Cu 3d": {"electrons_per_atom": 9.8, "centre_eV": -2.56, "lower_mark_eV": -4.3, "upper_mark_eV": -1.1}}, "states_at_the_fermi_level_per_eV_per_atom": 0.66, "mean_states_per_eV_per_atom_in_ranges_from_the_fermi_level": {"−1.5 to 0 eV": 1.57, "−0.3 to 0 eV": 0.7, "0 to 0.3 eV": 0.51, "0 to 1.5 eV": 0.26}, "shares_at_the_fermi_level_percent": {"Cu 3d": 35, "Rh 4d": 29, "Pt 5d": 9, "the rest": 27}, "states_at_the_fermi_level_per_eV_per_atom_of_its_element": {"Rh 4d": 1.52, "Pt 5d": 0.49, "Cu 3d": 0.31}}, "ground_state": {"method": "r²SCAN", "program": "our DFT code", "energy_above_hull_meV_per_atom": 31, "magnetic_order": "none"}, "notes_on_the_results": {"notes": ["Within 1.5 eV of the Fermi level the density of states, per eV and atom and averaged over about 0.1 eV, is highest (2.40) at −1.30 eV. Within 1.5 eV of the Fermi level it is lowest (0.17) at +1.15 eV."]}, "run_times": {"this_property": ["Our DFT code, r²SCAN single point with density of states (8 atoms, 500 k-points, 2,916-point k-mesh for the density of states): 2.1 min on 4 vCPUs (Intel Xeon)."]}}